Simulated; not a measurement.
{"formula": "AgTa2Se2S4", "space_group": "C2/m", "property": "band gap", "method": {"name": "HSE06, without phonons or spin–orbit coupling", "program": "dft", "known_error": "In our tests HSE06 left no gap in two magnets that are measured to have one of about 1 eV or more."}, "notes": ["The calculation keeps the crystal's symmetry, so it could miss a gap that needs orbitals or charges to order, or atoms to pair."], "caution": "Some of these results are doubtful; see the notes after them.", "structure": {"cell": {"a": 12.24, "b": 3.291, "c": 10.166, "beta": 112.89}, "sites": [["Ag", "2a", 0, 0, 0], ["Ta", "4i", 0.311, 0, 0.6997], ["Se", "4i", 0.0118, 0, 0.2606], ["S", "4i", 0.2191, 0, 0.1357], ["S", "4i", 0.3345, 0, 0.455]], "relaxed_in": "r²SCAN+rVV10", "starting_structure": "a calculated one from the Open Quantum Materials Database"}, "values": {"band_gap_eV": 0.0, "sizes_of_the_largest_moments_within_atomic_spheres_μB": {"Ag": 0.17, "Se": 0.16, "S": 0.11}}, "ground_state": {"method": "r²SCAN+rVV10", "program": "dft", "energy_above_hull_meV_per_atom": 70, "band_gap_eV": 0.0, "band_gap_with_spin_orbit_eV": 0.0, "magnetic_order": "ferromagnetic", "kind_of_order_is_decided_in_this_method": false}, "notes_on_the_results": {"notes": ["Neither spin has a gap at the Fermi level in HSE06.", "HSE06's run for the gap ends with other moments than the ground state's: the net moment per formula unit goes from 0.46 to 0.93 μB.", "The remaining notes are on the crystal's structure and ground state.", "The magnetic order is undecided, since the lowest states are too close to rank with confidence. DFT often gives a metal weak moments that the real one lacks, so this one's may not be real."]}, "run_times": {"this_property": ["HSE06 single point with band energies (9 atoms, 108 k-points, bands at 15 k-points, spin-polarised): 2.5 min on 16 vCPUs (Intel Xeon).", "PBEsol+U single point (9 atoms, 25 k-points, spin-polarised): 10 s on 4 vCPUs (Intel Xeon).", "HSE06 single point (9 atoms, 108 k-points, spin-polarised): 3.5 min on 16 vCPUs (Intel Xeon).", "Together these used 97 vCPU-minutes."]}}